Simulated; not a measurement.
{"defect": "a vacancy of O", "place": "2.4 Å into the amorphous HfO₂ from interface 1, the upper (001) face of Ge under HfO₂", "stack": "HfO₂ on Ge(001)", "series": ["the O vacancy in a stack of HfO₂ on Ge(001), by its depth at interface 1, the upper (001) face of Ge under HfO₂"], "model": "The clean cell has 215 atoms and is 11.4 × 11.4 Å in the plane. It repeats 15 Å of Ge and 13 Å of amorphous HfO₂, with no vacuum. The cell is a periodic stack of 15 Å of Ge(001), at its own r²SCAN lattice in the plane, and 13 Å of amorphous HfO₂, of about 10.0 g/cm³. The channel's two faces have 24 Ge–O and 4 Ge–H bonds, and 2 Ge–Ge between their own atoms. The film has just enough oxygen to close every shell. The learned potentials NEP89 and PET-MAD melted the film and cooled it over about 160 ps, with restraints that kept the faces' chosen bonds, the layers and a small dipole, and kept it from crystallising. It was chosen from several such quenches for a clean gap and a weak field in the channel, in r²SCAN. r²SCAN made and undid 12 defects in it, to let it settle, and relaxed its atoms and its period. A real interface has many local structures, and this is only one model.", "method": "Plane-wave PAW DFT in our DFT code, with waves that fade out about a cutoff of 510 eV and end at 561, the one k-point (¼, ¼, ¼) and 0.01 eV of Gaussian smearing. The meta-GGA r²SCAN and the screened hybrid HSE06 each relaxed all the atoms, at a fixed lattice. The learned potential PET-MAD, which knows no charge, relaxed 34 starts near this site and proposed 4 forms. Rough neutral single points, and then the relaxed states' orbitals, suggested which charges could be stable with the Fermi level between about -1.6 and 2.5 eV on HSE06's scale below. No charge past ±4 was tried, nor past ±2 in a cell that differs from the clean one only by an O atom or an added H. r²SCAN relaxed the likeliest forms, and some that were built by rule, with the charge +2 or 0. In each charge that it held, it also relaxed any new form among the lowest two that another learned potential found from those forms and 32 or more distortions. That search had two rounds, whose starts and forms are counted together, repeats included. The second had more and other distortions, and handed up to twice as many forms to r²SCAN. HSE06 relaxed the lowest of them and further starts, with the charge +2 or 0. Each charge's lowest state was then solved again, in every functional, with a free spin and a search for lower electronic states. A charge counts only if it stays at the defect. Its periodic images are removed by this study's own solution of Komsa and Pasquarello's model, with a Gaussian charge and a fitted dipole between layers of calculated permittivity, lined up at the far atoms. As a check, HSE06 relaxed each state again in a cell of twice the area, without that search. A layer's band edges are calculated apart, in the same functional on a k-mesh, and lined up by the potential at its inner atoms. They are the bulk material's, and lack a thin layer's confinement, though a monolayer's are those of the lone sheet. A crystal's have r²SCAN's shift from spin–orbit coupling, which nothing else has, and a glass's lie in the tails of its bands. No energy has vibrations or temperature.", "known_errors": "Against 10 measured levels of dangling bonds at Si and SiC under SiO₂, HSE06 was 0.58 eV off on average (28% of the gap). That failed our check, as it did no better between like cases than predicting no change. On Si its +1/0 levels were on average 0.31 eV too low (28%), and its 0/−1 levels 0.13 eV too high (12%). On SiC those of a C adatom over a second-layer C, which may not be the measured centre, were 2.01 eV too high (62%). Against 46 measured levels of main-group defects in bulk crystals, placed in the middle of such stacks' channels, HSE06 gave a value for 43, and was 0.13 eV off on average (7% of the gap). That missed our marks, but beat predicting no change between like cases. Against 24 measured levels of transition metals placed likewise, HSE06 was 0.18 eV off on average (13% of the gap). That passed our check. Against 9 measured levels in insulators, which are less surely assigned, HSE06 gave a value for 7, and was 0.54 eV off on average (8% of the insulator's calculated gap), mostly too low. That missed our marks, but beat predicting no change between like cases. Against 36 measured valence offsets at insulators, HSE06 was 0.73 eV off on average (36% of their size), mostly too low. That missed our marks, but beat predicting no change between like cases. HSE06's isotropic hyperfine couplings were a median of 22% from 9 measured ones. That missed our marks, but beat predicting no change between like cases. This stack's HSE06 barrier for holes from Ge into amorphous HfO₂, as a mean over its interfaces, is 0.86 eV (32%) under the median of 6 laboratories' measurements, which span 0.6 eV. This stack's HSE06 barrier for electrons from Ge into amorphous HfO₂, as a mean over its interfaces, is 1.05 eV (53%) over the median of 3 laboratories' measurements. A 4×4 k-mesh moved r²SCAN's formation energies of seven defects by up to 0.03 eV (about 1%) in a stack on Si that is 12 Å wide, and a Si vacancy's by 0.18 eV (about 5%) in one of 11 Å. The search for forms had one round unless the method says two, and it can miss a lower one, above all in a glass. After one round, a harder search put some charge over 0.1 eV lower in r²SCAN in 18 of 70 random defects, by 0.55 eV on average (19% of those formation energies) and up to 1.3. After two, a third round did so in 8 of 50 others, by 0.47 eV on average (23% of those formation energies) and up to 1.0. A state with fewer than two unpaired electrons had our DFT code's light search for lower electronic states, and its standard one lowered none of 180 such states. In 139 defects, VASP's r²SCAN levels on the same structures differed by 0.02 eV on average (0.8% of the first layer's HSE06 gap).", "notes": ["No vacancy was annealed. An ionic glass can close up around an ionised one, so charge +2 may reach lower forms, which would raise its levels. In two bulk cells of amorphous IGZO, anneals gained 0.5 to 0.9 eV, though much of that may have been the glass's own ageing.", "None of the other charges that were tried gave HSE06 a deep level in that range. This cell can't show a shallow level.", "The defect may have further levels in its own layer's wider gap, since a charge whose orbital lies in the bands of Ge can't be kept on it here.", "In the cell of twice the area, the stack rearranged far from the defect in charge +2, so that gives no check."], "conventions": "Edges, levels and orbitals count from each functional's own valence edge of Ge, where that layer comes nearest to the defect. A formation energy has the Fermi level there, and exchanges atoms with O₂ molecules. Atoms keep their numbers in the clean stack. The near atoms' places count from the defect's centre, with z across the layers. Each is at its periodic image nearest that, so a bond may cross the cell's edge. An IAO charge is an atom's charge in our DFT code's intrinsic atomic orbitals.", "the_site_in_the_clean_stack_in_HSE06": {"atoms": [{"atom": "O172", "bonds_angstrom": ["Hf 2.045", "Hf 2.113", "Hf 2.127"], "bond_angles_degrees": [103.6, 123.9, 127.8], "iao_charge": -0.78}], "distances_between_its_neighbours_angstrom": [3.27, 3.68, 3.81]}, "band_edges_eV": {"HSE06": {"Ge": {"valence": 0.0, "conduction": 0.67}, "amorphous HfO₂": {"valence": -1.91, "conduction": 3.65}}, "HISS": {"Ge": {"valence": 0.0, "conduction": 0.93}, "amorphous HfO₂": {"valence": -2.22, "conduction": 4.14}}, "TASK": {"Ge": {"valence": 0.0, "conduction": 0.73}, "amorphous HfO₂": {"valence": -1.48, "conduction": 3.83}}, "r²SCAN": {"Ge": {"valence": 0.0, "conduction": 0.26}, "amorphous HfO₂": {"valence": -1.37, "conduction": 3.08}}, "G₀W₀ from HSE06, in the bulk crystal, on HSE06's scale, with no like correction to the defect's levels": {"known_error": "G₀W₀'s edges aren't shown to be better than the hybrids'.", "Ge": {"valence": -0.51, "conduction": 0.27}}}, "lowest held charges as the Fermi level rises through the gap of Ge": {"HSE06": ["+2"], "HISS": ["+2"], "TASK": ["+2"], "r²SCAN": ["+2"]}, "charge_states": [{"charge": "+2", "formation_energy_eV": {"HSE06": 2.16, "HISS": 2.05, "r²SCAN": 2.89}, "in_HSE06": {"net_spin_moment_mu_B": 0, "atoms": [{"atom": "Hf137", "bonds_angstrom": {"O211": 1.961, "O115": 2.014, "O167": 2.064, "O186": 2.079, "O93": 2.326, "O89": 2.346}, "iao_charge": 1.54, "iao_charge_in_the_clean_stack": 1.56}, {"atom": "Hf188", "bonds_angstrom": {"O210": 1.948, "O200": 2.04, "O196": 2.093, "O186": 2.152, "O95": 2.254, "O116": 2.381, "O90": 2.43}, "iao_charge": 1.55, "iao_charge_in_the_clean_stack": 1.58}, {"atom": "Hf177", "bonds_angstrom": {"O92": 2.027, "O148": 2.038, "O136": 2.04, "O190": 2.059, "O151": 2.206, "O116": 2.332}, "iao_charge": 1.54, "iao_charge_in_the_clean_stack": 1.58}, {"atom": "Hf119", "bonds_angstrom": {"O192": 2.018, "O159": 2.023, "O195": 2.041, "O204": 2.092, "O151": 2.257, "O125": 2.345}, "iao_charge": 1.56, "iao_charge_in_the_clean_stack": 1.56}, {"atom": "O190", "bonds_angstrom": {"Hf177": 2.059, "Hf166": 2.097, "Hf134": 2.18}, "bond_angles_degrees": [105.0, 116.5, 129.9], "iao_charge": -0.8, "iao_charge_in_the_clean_stack": -0.81}, {"atom": "Hf126", "bonds_angstrom": {"O118": 1.964, "O117": 2.026, "O169": 2.045, "O196": 2.113, "O186": 2.147, "H96": 2.32}, "iao_charge": 1.54, "iao_charge_in_the_clean_stack": 1.52}, {"atom": "O175", "bonds_angstrom": {"Hf122": 2.071, "Hf139": 2.096, "Hf202": 2.165}, "bond_angles_degrees": [99.7, 103.5, 112.3], "iao_charge": -0.77, "iao_charge_in_the_clean_stack": -0.81}, {"atom": "Hf128", "bonds_angstrom": {"O195": 2.023, "O200": 2.073, "O165": 2.111, "O133": 2.129, "O171": 2.183, "O118": 2.199, "O201": 2.329}, "iao_charge": 1.57, "iao_charge_in_the_clean_stack": 1.59}], "distances_across_the_defect_angstrom": {"Hf137–Hf188": 3.79, "Hf137–Hf177": 4.0, "Hf188–Hf177": 4.02}, "new_bonds_angstrom": {"O116–Hf188": 2.38}, "broken_bonds_angstrom": {"Hf119–O190": 2.99, "Hf126–O175": 3.09, "Hf128–O196": 3.01}, "largest_move_of_a_host_atom_angstrom": {"within 5 Å": 0.49, "beyond": 0.2}, "included_correction_for_periodic_images_eV": 0.14, "near_atoms_angstrom": {"O186": [1.88, 1.01, -0.21], "Hf137": [0.26, 2.25, 0.21], "Hf188": [2.0, -1.12, 0.06], "O116": [0.05, -2.02, 1.08], "Hf177": [-1.99, -1.04, 0.54], "O95": [0.49, -2.03, -1.34], "O92": [-2.21, 0.03, -1.17], "O115": [-1.58, 1.89, 0.92], "O190": [-1.28, -0.39, 2.36], "O89": [-0.52, 2.0, -1.99], "O167": [0.76, 1.88, 2.17], "O200": [2.02, -0.76, 2.07], "Ge81": [-1.71, 0.76, -2.67], "O90": [2.44, -0.78, -2.31], "O136": [-2.03, -2.8, -0.48], "Hf134": [0.43, -1.46, 3.18], "Hf166": [-1.11, 1.56, 3.12], "O151": [-3.61, 0.24, 1.32], "O210": [2.8, -2.86, -0.28], "O196": [3.98, -0.48, 0.25], "O93": [1.42, 3.56, -1.34], "O211": [0.13, 4.17, 0.62], "Hf126": [3.88, 1.63, 0.29], "O148": [-3.63, -2.07, 1.19], "O118": [3.58, 1.57, 2.23], "Hf122": [-3.78, 2.3, 1.01], "H96": [4.22, 1.19, -1.96], "Hf128": [3.69, -0.38, 3.24], "O125": [-3.37, 2.1, 3.06], "O171": [2.08, -1.07, 4.55], "O117": [3.69, 3.62, -0.02], "Hf119": [-4.03, -0.11, 3.5], "O204": [-2.49, 0.58, 4.73], "O165": [3.9, -2.47, 3.04], "O169": [-5.48, 1.25, 0.06], "O133": [3.34, 1.1, 4.73], "O195": [5.57, -0.43, 2.5], "O159": [-3.95, -1.95, 4.34], "O175": [-5.37, 3.5, 1.56], "O201": [4.64, -1.3, 5.16], "O192": [-5.12, 0.96, 4.83], "Hf202": [-4.37, 4.8, 2.97], "Hf139": [5.39, 4.81, 0.03]}}}], "to_add_to_HSE06's_formation_energies_eV": {"with O from amorphous HfO₂ that is in equilibrium with the element Hf": -5.2}, "charges_tried_and_not_held": {"HSE06": {"0": "an electron lay in the stack's own empty states, wholly or in part"}, "r²SCAN": {"0": "an electron lay in the stack's own empty states, wholly or in part"}}, "agreement_of_the_functionals": {"formation_energies_of_one_sign": "1 of 1"}, "run_times": ["r²SCAN relaxation in our DFT code, 5 runs (214 to 215 atoms): 202 to 1,121 s each on 16 vCPUs (AMD EPYC, Intel Xeon).", "search of the defect's forms with the learned potential PET-MAD, 2 runs (214 atoms): 153 to 195 s each on 16 vCPUs (AMD EPYC).", "r²SCAN single point with a search for lower states in our DFT code, 2 runs (214 to 215 atoms): 225 to 250 s each on 32 vCPUs (AMD EPYC).", "r²SCAN rough single points on the proposed forms in our DFT code (214 atoms): 232 s on 16 vCPUs (Intel Xeon).", "relaxations with a learned potential, and not DFT, 2 runs (214 atoms): 10 to 13 s each on one shared H100.", "HSE06 relaxation in our DFT code (215 atoms): 27 s on one H200.", "HSE06 single point with a search for lower states in our DFT code (215 atoms): 64 s on one H200.", "HSE06 relaxation in our DFT code, 2 runs (214 atoms): 885 to 2,027 s each on 32 vCPUs (AMD EPYC, Intel Xeon).", "HSE06 single point with a search for lower states in our DFT code (214 atoms): 68 s on one H100.", "HISS single point with a search for lower states in our DFT code (214 atoms): 85 s on one H100.", "HISS single point with a search for lower states in our DFT code (215 atoms): 97 s on one H200.", "TASK single point with a search for lower states in our DFT code (214 atoms): 19 s on one H100.", "TASK single point with a search for lower states in our DFT code (215 atoms): 187 s on 32 vCPUs (AMD EPYC).", "r²SCAN relaxation in our DFT code (215 atoms): 14 s on one H100.", "HSE06 relaxation in our DFT code, 2 runs (429 to 430 atoms): 68 to 95 s each on one H100."]}